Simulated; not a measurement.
{"formula": "OsTe2", "space_group": "Pnnm", "property": "effective masses", "method": {"name": "r²SCAN without spin–orbit coupling or phonons, as the bare bands' conductivity masses, averaged over each edge's carriers at 300 K", "program": "The DFT code and BoltzTraP2 26.3.1", "known_error": "We have no test on the edges of a gap that may lie between d levels, whose masses depend strongly on the functional."}, "notes": ["A carrier's mass is the harmonic mean over directions.", "The distance to the next band is the least at one k-point, among the states within 0.1 eV of the edge.", "Spin–orbit coupling on its heavy atoms can change the masses markedly.", "Coordinates of k are in the reciprocal axes of the conventional cell."], "caution": "The crystal's structure or ground state is in some doubt; see the notes after the results.", "structure": {"cell": {"a": 5.32, "b": 6.436, "c": 4.072}, "sites": [["Os", "2a", 0, 0, 0], ["Te", "4g", 0.2224, 0.367, 0]], "relaxed_in": "r²SCAN", "starting_structure": "a calculated one from the Materials Cloud three-dimensional crystals database, as copied in the data set Massive Atomic Diversity"}, "values": {"electron_mass_mₑ": 0.43, "electron_masses_by_direction_mₑ": {"along a": 0.39, "along c": 0.39, "along b": 0.55}, "electron_density_of_states_mass_mₑ": 0.66, "effective_density_of_conduction_states_at_300_K_per_cm3": 1.3e+19, "conduction_bottom_at": "near k = (0, 0.25, 0)", "distance_to_the_next_conduction_band_eV": 0.44, "hole_mass_mₑ": 0.56, "hole_masses_by_direction_mₑ": {"along a": 0.39, "along c": 0.59, "along b": 0.95}, "hole_density_of_states_mass_mₑ": 0.9, "effective_density_of_valence_states_at_300_K_per_cm3": 2.1e+19, "valence_top_at": "near k = (0.36, 0, 0)", "distance_to_the_next_valence_band_eV": 0.44}, "ground_state": {"method": "r²SCAN", "program": "dft", "energy_above_hull_meV_per_atom": 0, "magnetic_order": "none"}, "notes_on_the_results": {"notes": ["The remaining notes are on the crystal's structure and ground state.", "Without spin–orbit coupling, a narrow gap in r²SCAN of a compound of Sb, Te, Hg or Tl can be too wide as well as too narrow."]}, "run_times": {"this_property": ["r²SCAN single point with band energies, 4 runs (6 atoms, 160 k-points): from 10 s (bands at 2 k-points) to 13 s (bands at 75 k-points) on 4 vCPUs (AMD EPYC), summing to 46 s.", "r²SCAN single point with band energies, 3 runs (6 atoms, 160 k-points): from 7 s to 8 s (both of those: bands at 320 k-points) on 16 vCPUs (AMD EPYC), summing to 23 s.", "BoltzTraP2, band interpolation and Boltzmann transport (6 atoms, 4 bands, 808 irreducible k-points): 35 s on 4 vCPUs (AMD EPYC).", "Together these used 12 vCPU-minutes."]}}